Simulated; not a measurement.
{"formula": "Y6SiSe2S3", "space_group": "C2/m", "property": "optical response and colour of a metal", "method": {"name": "r²SCAN", "program": "dft", "known_error": "In our tests on 21 metals, its reflectance near 633 nm missed the measured one by 4 percentage points in the median, but by 19 to 28 in copper, TiN and AuAl₂, and in an earlier test by 38 in VN."}, "notes": ["The spectrum is that of independent particles, without local fields or spin–orbit coupling. The free electrons' damping isn't calculated, but taken as 0.1 eV. The transitions between bands are smeared by 0.1 eV, and their lifetimes, which would smooth peaks and dips, are left out.", "A reflectance is a flat surface's at normal incidence, and the colour is that of its mirror reflection in daylight. They and ε are means over polarisations. The film is free-standing and has that mean ε, and the sunlight is AM1.5G. The sphere is far smaller than the wavelength, and a value for a range is a mean over photon energy. The dip is the lowest clear local minimum from 390 to 750 nm, and its place is only rough.", "The lowest plasmon is taken as the first energy at which ε₁ rises through zero with an ε₂ under 2, or under 5 if that zero is sharp. The strongest peak of energy loss can lie far higher."], "structure": {"cell": {"a": 6.964, "b": 12.059, "c": 6.908, "beta": 109.57}, "sites": [["Y", "4i", 0.2337, 0, 0.7427], ["Y", "8j", 0.2455, 0.1598, 0.2576], ["Si", "2a", 0, 0, 0], ["Se", "4g", 0, 0.3336, 0], ["S", "2d", 0, 0.5, 0.5], ["S", "4h", 0, 0.1706, 0.5]], "relaxed_in": "r²SCAN", "starting_structure": "a calculated one from the Alexandria database"}, "values": {"unscreened_plasma_energy_of_free_electrons_eV": 4.25, "least_unscreened_plasma_energy_over_polarisations_eV": 3.98, "polarisation_of_plasmon_and_onset": "in the direction in which the crystal conducts best", "lowest_plasmon_eV": 1.91, "interband_onset_eV": null, "width_of_clear_window_above_plasmon_eV": 0.0, "reflectance_percent": {"450 nm": 23, "550 nm": 22, "633 nm": 17, "650 nm": 21}, "permittivity_at_633_nm": {"ε1": 0.83, "ε2": 2.6}, "dip_in_reflectance": {"wavelength_nm": 620, "reflectance_percent": 16}, "interband_ε2": {"0.5 eV": 54, "0.75 eV": 22, "1 eV": 8.1, "1.25 eV": 3.8, "1.5 eV": 2.5, "2 eV": 2.7, "3 eV": 5.1, "5 eV": 4.9}, "colour_CIELAB": {"L*": 53, "a*": -3, "b*": -5, "C*": 6}, "sunlight_absorbed_by_an_opaque_piece_percent": 46, "daylight_through_a_10_nm_film_percent": 66, "width_of_hyperbolic_range_eV": 0.0, "absorption_of_a_small_sphere_in_water_um2_per_um3": {"400 to 700 nm": 23, "700 to 1350 nm": 22}, "mean_interband_ε2_from_800_to_2500_nm": 15}, "ground_state": {"method": "r²SCAN", "program": "dft", "energy_above_hull_meV_per_atom": 9, "magnetic_order": "none"}, "notes_on_the_results": {"notes": ["The free electrons' plasma energy is 4.25 eV (4.7 nearly perpendicular to the ab plane, 4.1 along b and 4.0 at 8° from a). The plasmon is given for light polarised in the direction in which the crystal conducts best. With the transitions between bands, the lowest plasmon lies at 1.91 eV, where that polarisation's ε₁ rises through zero and ε₂, with the free electrons' part, is 2.2. With such a loss a zero counts only if its width is under a fifth of its energy, and this one's width is 0.32 eV.", "Up to 8 eV, the mean ε₂ of the transitions between bands has a local peak of 5.5 at 3.2 eV. For light polarised in the direction in which the crystal conducts best, the ε₂ of the transitions between bands is already over 1 at 0.3 eV, the lowest energy that is looked at, so no onset is given. It is over 1 at the plasmon, so no clear window, in which it would stay under 1, opens there.", "Between 0.5 and 5 eV, a small sphere of it in water absorbs with its most prominent peak at 1.71 eV, where its cross-section for each volume is 77 μm² per μm³ and ε is −3.7 + 2.2i for the polarisation that absorbs most. The sphere's plasmon needs ε₁ near −3.5 and a small ε₂.", "From 7.81 eV to 7.88 eV, ε₁ is negative for one polarisation and positive for another. But to count as hyperbolic it has to be larger in size than ε₂ in both, and no such range is 0.05 eV wide. Within that stretch it comes nearest at 7.84 eV, where ε is −0.12 + 6.7i along a and 0.14 + 6.9i along b."]}, "run_times": {"this_property": ["r²SCAN single point with independent-particle optics (12 atoms, 240 k-points, 120-point k-mesh for the optics, 168 bands, k·p interpolation between the k-points): 60 s on 16 vCPUs (AMD EPYC)."]}}